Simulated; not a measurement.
{"formula": "C6H5FN2O2", "space_group": "P2_1/c", "property": "spin–orbit splittings at the band edges", "method": {"name": "r²SCAN with spin–orbit coupling", "program": "dft", "known_error": "In our tests on 11 semiconductors with no atom heavier than tellurium, r²SCAN's split-off energies were typically 5% under the measured ones (in Carrier and Wei, arXiv:cond-mat/0403409), while its gaps are usually too narrow, and its spin splittings have had only one test against measurement (Sakano et al., arXiv:1205.3005)."}, "notes": ["The bands, and so the gap, were made self-consistent with spin–orbit coupling, with no atom moved.", "The crystal has an inversion, which with time reversal keeps every level twofold, so no band's spins are split.", "Coordinates of k are in the reciprocal axes of the conventional cell.", "The remaining notes are on the crystal's structure and ground state.", "In a crystal of molecules, the gap in r²SCAN+rVV10 was typically 35 to 45% narrower than by G₀W₀ in our tests."], "structure": {"cell": {"a": 5.522, "b": 15.287, "c": 6.991, "beta": 94.53}, "sites": [["C", "4e", 0.0191, 0.1825, 0.3194], ["C", "4e", 0.0319, 0.1626, 0.8206], ["C", "4e", 0.1438, 0.2417, 0.8707], ["C", "4e", 0.1986, 0.6599, 0.7796], ["C", "4e", 0.2127, 0.6898, 0.2728], ["C", "4e", 0.3242, 0.5767, 0.8469], ["H", "4e", 0.0989, 0.1191, 0.3511], ["H", "4e", 0.2233, 0.5432, 0.9534], ["H", "4e", 0.3217, 0.243, 0.9483], ["H", "4e", 0.3185, 0.6317, 0.3109], ["H", "4e", 0.348, 0.5317, 0.7283], ["O", "4e", 0.0859, 0.0135, 0.8065], ["O", "4e", 0.3371, 0.0885, 0.9946], ["N", "4e", 0.1608, 0.0831, 0.8774], ["N", "4e", 0.3184, 0.734, 0.8215], ["F", "4e", 0.4469, 0.0966, 0.5661]], "relaxed_in": "r²SCAN+rVV10", "starting_structure": "a measured one from the Crystallography Open Database"}, "values": {"r²SCAN_gap_without_the_coupling_eV": 2.7, "r²SCAN_gap_with_the_coupling_eV": 2.7, "valence_top_at": "zone-boundary point k = (0.5, 0, 0)", "conduction_bottom_at": "Γ", "valence_spin_splitting_meV": 0, "valence_spin_splitting_coefficient_α_eV_Å": 0, "conduction_spin_splitting_meV": 0, "conduction_spin_splitting_coefficient_α_eV_Å": 0}, "ground_state": {"method": "r²SCAN+rVV10", "program": "dft", "energy_above_hull_meV_per_atom": 478, "magnetic_order": "none"}, "notes_on_the_results": {"notes": ["Without the coupling, neither edge is a threefold level that lies clear of the other bands, so no split-off energy is given.", "The remaining notes are on the crystal's structure and ground state.", "Its volume ends 6% smaller than in the measured structure from which it began. The calculation leaves out thermal and zero-point expansion."]}, "run_times": {"this_property": ["r²SCAN single point, 2 runs (64 atoms): 13 s (16 k-points) and 26 s (72 k-points) on 16 vCPUs (Intel Xeon).", "r²SCAN single point with band energies, 2 runs (64 atoms, 16 k-points): 8 s (bands at 10 k-points) and 38 s (bands at 55 k-points) on 16 vCPUs.", "r²SCAN+SOC single point with band energies (64 atoms, 16 k-points, with a search for the band edges over many further k-points): 48 s on 16 vCPUs (Intel Xeon).", "Together these used 35 vCPU-minutes."]}}